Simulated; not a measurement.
{"formula": "La3RuGe", "space_group": "Pm", "property": "magnetic ground state among collinear orders", "method": {"name": "r²SCAN", "program": "dft", "known_error": "On metals with no moment on V to Ni or in an f shell in our tests, it told rightly whether a magnet has a net moment or is an antiferromagnet in 4 of 7, gave moments to 7 of 18 that have no magnetic order, and made weak magnets' moments several times too large. Its competing phases and elements may have used any of our builds. Put on one zero, their energies agreed within 0.13 meV per atom in nine of ten, but about one magnetic run in fifty ended in another state."}, "notes": ["The moments are spins alone, and a site's is that within a sphere whose radius is about 0.4 of its atom's shortest bond.", "A label such as La2 counts that element's sites, in the structure's order.", "The polarisation is averaged over about 0.1 eV.", "The crystal's structure is within 0.1 Å of space group Amm2.", "This is the lowest state found from nine collinear starts."], "caution": "Some of these results are doubtful; see the notes after them.", "values": {"magnetic_order": "ferromagnetic", "kind_of_order_is_decided_in_this_method": false, "net_moment_μB_per_formula_unit": 0.2, "magnetisation_T": 0.016, "site_moments_μB": {"La2": 0.04, "La3": 0.03}, "spin_polarisation_at_fermi_level_percent": 2}, "structure": {"cell": {"a": 8.17, "b": 4.805, "c": 8.189, "beta": 117.83}, "sites": [["La", "1a", 0, 0, 0], ["La", "1a", 0.1499, 0, 0.5571], ["La", "1a", 0.5575, 0, 0.1478], ["La", "1b", 0.3068, 0.5, 0.3056], ["La", "1b", 0.5855, 0.5, 0.838], ["La", "1b", 0.8368, 0.5, 0.5849], ["Ru", "1a", 0.417, 0, 0.4149], ["Ru", "1a", 0.7203, 0, 0.7225], ["Ge", "1b", 0.2403, 0.5, 0.888], ["Ge", "1b", 0.8891, 0.5, 0.2414]], "relaxed_in": "r²SCAN", "starting_structure": "a calculated one from the Open Quantum Materials Database"}, "ground_state": {"method": "r²SCAN", "program": "dft", "energy_above_hull_meV_per_atom": 31}, "notes_on_the_results": {"notes": ["Its moments are too faint for the states to be ranked, so the kind of order isn't decided.", "DFT often gives a metal weak moments that the real one lacks, so this one's may not be real."]}}